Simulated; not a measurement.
{"formula": "SrCa3Se4", "space_group": "P4/mmm", "property": "lattice thermal conductivity", "of": {"temperature_K": 600}, "method": {"name": "the phonons' Boltzmann equation with three-phonon, four-phonon and isotope scattering, and wave-like tunnelling between branches, on forces from r²SCAN+rVV10", "program": "The DFT code, phono3py 4.13 and FourPhonon 1.3, with our own scripts for the force constants", "known_error": "In our test of r²SCAN near 300 K on 44 crystals that are bonded in three dimensions, it lay typically 13% above single crystals' measured values and 50% above polycrystals', and one in ten was off by a factor of 2."}, "notes": ["Sr and Ca are ordered here on sites with like surroundings, over which a real sample may mix them at random. The conductivity is the ordered model's. Scattering by disorder is left out, so the disordered alloy's may be several times lower, above all where it mixes unlike masses.", "The conductivity is a mean over directions, for the perfect lattice as it is at 0 K, whether or not that survives to this temperature.", "The force constants were fitted to the forces in 90 randomly displaced supercells, with Born charges found by perturbation theory with r²SCAN.", "The strongest bonds set the cubic forces' share, which says little of a loosely held atom.", "The carriers' medians are weighted by the heat that each mode carries, and that of the free path needn't be the product of the other two. These medians follow whichever modes still carry the heat, so more scattering can raise them.", "Branches are counted from the lowest at each wavevector.", "The phonons' mesh has 1,445 wavevectors, and a listed mode's share of the heat is that of all its equivalent wavevectors together. The modes nearest Γ also stand for the longer waves that the mesh misses, so their shares, and those of the lowest frequencies, depend on the mesh. The four-phonon rates are sampled at random, so the lifetime and share of a mode that is scattered mostly that way can be far off.", "Tunnelling between branches is in the conductivity, and is left out of the shares of the heat and of the medians.", "An element's sites are numbered in the order in which the structure lists them.", "Wavevectors q are in the reciprocal axes of the conventional cell.", "The remaining notes are on the crystal's structure and ground state.", "The gap in r²SCAN+rVV10 is typically 20 to 30% too narrow, by our tests."], "caution": "The crystal's structure or ground state is in some doubt; see the notes after the results.", "values": {"conductivity_W_per_m_K": 5.0, "conductivity_by_axis_W_per_m_K": {"a": 5.6, "b": 5.6, "c": 3.9}, "isotopically_pure_conductivity_W_per_m_K": 5.1, "conductivity_in_100_nm_grains_W_per_m_K": 3.5, "conductivity_by_axis_within_one_100_nm_grain_W_per_m_K": {"a": 3.9, "b": 3.9, "c": 2.6}, "frequency_below_which_heat_is_carried_in_100_nm_grains_cm-1": {"50%": 85, "90%": 132}, "percent_of_heat_by_the_lowest_three_branches_in_100_nm_grains": 46, "lattice_thermal_diffusivity_mm2_per_s": 3.3, "isochoric_heat_capacity_MJ_per_m3_K": 1.52, "heat_carriers": {"median_free_path_nm": 15, "median_speed_km_per_s": 2.4, "median_lifetime_ps": 6.3, "percent_of_heat_capacity_that_carries_half_the_heat": 3.1}, "frequency_below_which_heat_is_carried_cm-1": {"50%": 67, "90%": 123}, "percent_of_heat_by_frequency_cm-1": {"0 to 20": 15, "20 to 40": 16, "40 to 60": 14, "60 to 80": 14, "80 to 100": 16, "100 to 120": 12, "120 to 140": 7, "over 140": 5}, "percent_of_heat_by_branch": {"1": 33, "2": 16, "3": 12, "4": 6, "5": 6, "6": 4, "7 to 24": 24}, "modes_that_carry_the_most_heat": [{"branch": 1, "at": "q = (1/17, 0, 0)", "equivalent_wavevectors": 4, "frequency_cm-1": 12, "speed_km_per_s": 2.6, "lifetime_ps": 420, "percent_of_heat": 5.2}, {"branch": 1, "at": "q = (1/17, 1/17, 0)", "equivalent_wavevectors": 4, "frequency_cm-1": 16, "speed_km_per_s": 2.4, "lifetime_ps": 340, "percent_of_heat": 3.3}, {"branch": 1, "at": "q = (1/17, 1/17, 1/5)", "equivalent_wavevectors": 8, "frequency_cm-1": 22, "speed_km_per_s": 2.5, "lifetime_ps": 160, "percent_of_heat": 3.2}, {"branch": 2, "at": "q = (1/17, 1/17, 0)", "equivalent_wavevectors": 4, "frequency_cm-1": 17, "speed_km_per_s": 2.5, "lifetime_ps": 220, "percent_of_heat": 2.3}, {"branch": 1, "at": "q = (0, 0, 1/5)", "equivalent_wavevectors": 2, "frequency_cm-1": 14, "speed_km_per_s": 2.5, "lifetime_ps": 280, "percent_of_heat": 2.2}, {"branch": 2, "at": "q = (0, 0, 1/5)", "equivalent_wavevectors": 2, "frequency_cm-1": 14, "speed_km_per_s": 2.5, "lifetime_ps": 280, "percent_of_heat": 2.2}, {"branch": 1, "at": "q = (2/17, 1/17, 0)", "equivalent_wavevectors": 8, "frequency_cm-1": 26, "speed_km_per_s": 2.4, "lifetime_ps": 100, "percent_of_heat": 1.6}, {"branch": 3, "at": "q = (1/17, 0, 0)", "equivalent_wavevectors": 4, "frequency_cm-1": 22, "speed_km_per_s": 4.8, "lifetime_ps": 33, "percent_of_heat": 1.4}], "heat_capacity_weighted_anharmonic_linewidth_percent_of_frequency": 2.5, "that_linewidth_without_four_phonon_scattering_percent": 1.3, "cubic_forces_at_classical_thermal_displacements_percent_of_harmonic": 25, "four_phonon_percent_of_heat_carrying_phonons_scattering": 19, "tunnelling_percent_of_conductivity": 5}, "structure": {"cell": {"a": 4.247, "c": 11.979}, "sites": [["Sr", "1a", 0, 0, 0], ["Ca", "1b", 0, 0, 0.5], ["Ca", "2h", 0.5, 0.5, 0.2536], ["Se", "1c", 0.5, 0.5, 0], ["Se", "1d", 0.5, 0.5, 0.5], ["Se", "2g", 0, 0, 0.256]], "relaxed_in": "r²SCAN+rVV10", "starting_structure": "a calculated one from the Open Quantum Materials Database"}, "ground_state": {"method": "r²SCAN+rVV10", "program": "dft", "energy_above_hull_meV_per_atom": 18, "magnetic_order": "none"}, "notes_on_the_results": {"notes": ["The conductivity would be 31% higher without four-phonon scattering, and unchanged in the relaxation-time approximation.", "Our own correction for the longest sound waves, which phono3py's mesh samples poorly, gives 8% of the conductivity.", "The grains' walls are taken to scatter every phonon. The conductivity in grains includes 0.26 W/(m K) of tunnelling, which was calculated again with the walls' scattering added to the modes' widths. The values by axis within one grain include tunnelling.", "Tunnelling isn't calculated again for the mean values without four-phonon scattering and with one isotope of each element, but is held at 0.26 W/(m K).", "By the fitted force constants, the lowest optical mode at Γ is 57 cm⁻¹, moving the atoms mostly perpendicular to c, with 55% of its kinetic energy on Se (27% on Se1 and 25% on Se2), 32% on Sr and 13% on Ca (12% on Ca1); and the lowest mode of the waves that double the cell, at Z, is 33 cm⁻¹, moving the atoms mostly perpendicular to c, with 53% of its kinetic energy on Se (31% on Se1 and 23% on Se3), 35% on Sr and 12% on Ca (12% on Ca2). Under 40 cm⁻¹ the fit can be off by tens of cm⁻¹, and can hide a weak instability. A mode can be low because its atoms are heavy, so these shares needn't show which atom is held most loosely.", "A separate calculation of its harmonic spectrum, by frozen waves, found no imaginary mode at its own wavevectors.", "The remaining notes are on the crystal's structure and ground state.", "Another structure of this formula, one from Alexandria in space group Cmmm, lies 6 meV per atom below the crystal."]}, "run_times": {"this_property": ["Drawing of randomly displaced supercells: 1 s on 4 vCPUs (Intel Xeon).", "r²SCAN+rVV10 single point, 94 runs: from 4 s (24 atoms, 12 k-points) to 31 s (40 atoms, 2×2×2 k-mesh) on 16 vCPUs, summing to 19 min.", "r²SCAN DFPT permittivity and Born charges with their ground state (8 atoms, 100 k-points, further k-points of its own for the field's response): 11 s on 16 vCPUs (AMD EPYC).", "phono3py and FourPhonon, phonon Boltzmann transport with three-phonon scattering and randomly sampled four-phonon processes, after a fit of force constants to given forces (8 atoms, 1,445 three-phonon q-points): 3.6 min on 16 vCPUs (AMD EPYC).", "Together these used 6.0 vCPU-hours."]}}